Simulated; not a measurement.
{"formula": "BaCaMnTe3", "space_group": "Cmcm", "property": "band gap", "method": {"name": "HSE06, without phonons or spin–orbit coupling, but for the values that name the coupling", "program": "dft", "known_error": "In our tests on eight chalcogenides of divalent manganese, HSE06 missed the measured gap by 0.3 eV on average, and was about 1 eV too narrow in the one oxide."}, "notes": ["Whether the gap is direct is judged in the zone of the magnetic cell, which is twice as large as the crystal's primitive cell and folds its bands.", "That is with the moments along c, and is only an estimate, since a magnet's band edges may be other states in the two methods.", "The remaining notes are on the crystal's structure and ground state.", "r²SCAN+rVV10 can choose the wrong magnetic order, or give one to a crystal that really has none."], "caution": "The crystal's structure or ground state is in some doubt; see the notes after the results.", "structure": {"cell": {"a": 4.559, "b": 15.016, "c": 11.677}, "sites": [["Ba", "4c", 0, 0.2487, 0.25], ["Ca", "4a", 0, 0, 0], ["Mn", "4c", 0, 0.532, 0.25], ["Te", "4c", 0, 0.9273, 0.25], ["Te", "8f", 0, 0.3604, 0.565]], "relaxed_in": "r²SCAN+rVV10", "starting_structure": "a calculated one from the Open Quantum Materials Database"}, "values": {"band_gap_eV": 2.05, "gap_type": "indirect", "least_direct_gap_eV": 2.18, "band_gap_with_spin_orbit_eV": 1.84}, "ground_state": {"method": "r²SCAN+rVV10", "program": "dft", "energy_above_hull_meV_per_atom": 10, "band_gap_eV": 1.58, "band_gap_with_spin_orbit_eV": 1.37, "magnetic_order": "antiferromagnetic"}, "notes_on_the_results": {"notes": ["The gap with spin–orbit coupling is HSE06's, less the 0.21 eV that the coupling takes from the gap in r²SCAN+rVV10 on this structure.", "The remaining notes are on the crystal's structure and ground state.", "The ground state's band edges weren't searched for again with spin–orbit coupling, so its gap with that may be too wide."]}, "run_times": {"this_property": ["HSE06 single point with band energies (24 atoms, 12 k-points, bands at 6 k-points, spin-polarised): 75 s on 32 vCPUs (AMD EPYC).", "PBEsol+U single point (24 atoms, 4 k-points, spin-polarised): 16 s on 4 vCPUs (AMD EPYC).", "HSE06 single point (24 atoms, 12 k-points, spin-polarised): 8.9 min on 32 vCPUs (AMD EPYC).", "Together these used 5.4 vCPU-hours."]}}